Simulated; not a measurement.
{"formula": "Ba3Sb2S7", "space_group": "C2/c", "property": "point defect", "of": {"defect": "F on S's site", "site": ["S", "8f", 0.2458, 0.1013, 0.6349]}, "method": {"name": "r²SCAN+rVV10 supercell at one k-point, searched from several starting structures in PBEsol, corrected for its size, and set against HSE06's band edges", "program": "VASP 6.6.1, with our DFT code for the band edges and the permittivity, and pydefect 0.10.1 for the correction"}, "notes": ["The remaining notes are on the crystal's structure and ground state.", "The gap in r²SCAN+rVV10 is typically 20 to 30% too narrow, by our tests."], "caution": "Some of these results are doubtful; see the notes after them.", "structure": {"cell": {"a": 18.337, "b": 12.249, "c": 13.159, "beta": 110.14}, "sites": [["Ba", "8f", 0.0982, 0.0038, 0.1727], ["Ba", "8f", 0.1061, 0.4988, 0.1766], ["Ba", "8f", 0.131, 0.2551, 0.4428], ["Sb", "8f", 0.0836, 0.2769, 0.9079], ["Sb", "8f", 0.2304, 0.0283, 0.9897], ["S", "8f", 0.0523, 0.251, 0.6278], ["S", "8f", 0.0542, 0.2539, 0.1804], ["S", "8f", 0.0791, 0.4796, 0.9122], ["S", "8f", 0.0856, 0.0083, 0.9153], ["S", "8f", 0.1418, 0.2517, 0.1137], ["S", "8f", 0.2458, 0.1013, 0.6349], ["S", "8f", 0.2476, 0.1033, 0.362]], "relaxed_in": "r²SCAN+rVV10", "starting_structure": "a calculated one from the Materials Project"}, "values": {"host_band_gap_eV": 2.78, "stable_charges": [1, -1], "further_charges_may_be_stable": true, "transition_levels": [{"charges": "+1/-1", "above_valence_band_eV": 1.25, "below_conduction_band_eV": 1.53}], "formation_energy_with_fermi_level_at_valence_band_top_eV": {"+1": 0.01, "-1": 2.5}, "formation_energy_with_fermi_level_in_mid_gap_eV": 1.11, "growth_for_these_energies": {"favours_the_defect": "most", "chemical_potentials_from_elements_at_0_K_eV": {"F": -4.05, "S": -0.37}, "in_equilibrium_with": ["solid Ba₈Sb₆S₁₇ from the Materials Project", "solid BaF₂ from the Materials Project", "solid BaSbS₂F (structure by analogy)"]}}, "ground_state": {"method": "r²SCAN+rVV10", "program": "our DFT code", "energy_above_hull_meV_per_atom": 0, "magnetic_order": "none"}, "notes_on_the_results": {"notes": ["Charges from +1 to −3 were calculated, in a supercell of 48 atoms whose images lie 11.0 Å apart. There, at one mean-value k-point, away from Γ, VASP relaxed 20 defect structures with PBEsol, and then, with r²SCAN+rVV10, the best at each charge that the defect held. A relaxation stops, often at its first step in the second functional, once it is predicted to gain under 4 meV more in the first or 8 meV in the second, and that gain is counted. One that runs out of steps may have up to 50 meV left. The size correction (after Kumagai and Oba) uses a static permittivity of 10.5 to 12.3 by axis. Of three sites it is on the one that is lowest at a charge of +1, by 0.39 and 0.83 eV in PBEsol. Its other charges were started only there, and on another site its levels may differ. Of the seven sites that S has, only three were calculated.", "Aligned by the mean electrostatic potential, HSE06's valence-band top lies 0.33 eV below r²SCAN+rVV10's, and its conduction-band bottom 0.30 eV above r²SCAN+rVV10's, whose gap is 2.16 eV with the supercell's settings. These values leave out spin–orbit coupling, which hardly changes the ground state's gap. Unless it is said below, a deep level stays put while those edges move, so its depth changes by that edge's shift.", "The level (+1/−1) takes more than one electron at once (negative U), and there the charge 0 lies 0.54 eV higher with its hole self-trapped (and its self-interaction taken out).", "At a charge of +1, it has 1 Sb at 2.05 Å, where S had 1 Sb at 2.42 Å, and lies 0.6 Å off the site. At a charge of −1, it has 1 Sb at 2.63 Å and 2 Ba at 2.67 to 2.74 Å, where S had 1 Sb at 2.42 Å, and lies 0.4 Å off the site, and one S atom has moved 0.9 Å towards the defect's site. At a charge of −3, it has 1 Sb at 2.67 Å and 2 Ba at 2.70 Å, where S had 1 Sb at 2.42 Å, and lies 0.4 Å off the site, and one S atom has moved 0.9 Å towards the defect's site.", "The following capture's numbers are only for information, and aren't settled, since the energy of one of its two charges isn't. At a charge of −2 the defect can capture an electron from the conduction-band bottom, which frees 1.46 eV. The atoms then move, by 5.5 amu^½ Å in mass-weighted distance, and give 1.06 eV to phonons, so the emission peaks at 0.40 eV. Of that relaxation, 0.05 eV is the correction for the cell's size, mostly for the ions' polarisation beyond it. The motion and its forces are only those within the cell. By the forces that set off that motion, the phonons' mean energy is 27 meV, and so the Huang–Rhys factor is 40. That makes the band 0.40 eV wide at half its height in the cold, and 0.58 eV at 300 K. The two states' parabolas cross 0.04 eV up, which is the classical barrier to capture without light. Any error in HSE06's gap passes into these energies. This capture is at the level (−2/−3), 1.32 eV above the valence-band top and 1.46 eV below the conduction-band bottom. That isn't among the levels above, since the state at a charge of −2 misses being stable by 0.46 eV where it comes nearest. In that state, with one unpaired electron and 84% of the atoms' spin on four S, it has 1 Sb at 2.61 Å and 2 Ba at 2.70 to 2.73 Å, where S had 1 Sb at 2.42 Å, and lies 0.5 Å off the site, and one S atom has moved 0.9 Å towards the defect's site.", "At a charge of −3, but for the move of the conduction-band bottom to HSE06's, electrons are bound hardly more deeply than in the perfect crystal, if at all, and may lie on the host. So that charge isn't counted. Whether a charge more negative than −1 is stable isn't known, since that turns on an energy that this method can't give.", "These numbers aren't settled, and are only for information. With the Fermi level at the valence-band top, the formation energy came out at 4.75 eV at a charge of −2 and 6.08 eV at −3. Counted from the valence-band top, the runs put the level (−1/−3) at 1.78 eV.", "With the Fermi level at the valence-band top, the formation energy is 1.80 eV at a charge of 0. By these runs that charge is never stable.", "F₂ is taken as no richer than at 1000 K and 1 bar, and all else is at 0 K. With the Fermi level less than 0.28 eV below the conduction-band bottom its energy is below zero, so it would form until it had pushed the Fermi level back.", "Only the nearest neighbours are listed, so longer bonds may be left out. HSE06 often makes so wide a gap too narrow, by a few tenths of an eV or, in the widest, by over 2 eV, so levels may lie further from one edge or both than is given, and one just inside the true gap may be missed. The edges' error also passes into the formation energies of charged states, and of those with a shallow or localised carrier."], "on_the_method": {"known_error": "Twenty donors' levels were 0.15 eV from measured ones on average, but the seven deeper than 0.1 eV were 0.4 off and the worst 1.4; formation energies were 0.5 eV off for Schottky and Frenkel pairs, nearly all in halides, and a like calculation of neutral oxygen vacancies was 0.8 eV off."}}, "run_times": {"this_property": ["Our DFT code, r²SCAN single point, 2 runs (48 atoms): 11 s (9 k-points) and 28 s (30 k-points) on 16 vCPUs (AMD EPYC).", "Our DFT code, r²SCAN single point with band energies, 3 runs (48 atoms, 9 k-points): from 45 s (bands at 37 k-points) to 59 s (bands at 34 k-points) on 16 vCPUs (AMD EPYC), summing to 2.5 min.", "Our DFT code, HSE06 single point with band energies (48 atoms, 4 k-points, bands at 3 k-points): 7.3 min on 32 vCPUs (AMD EPYC).", "Our DFT code, r²SCAN single point with band energies (48 atoms, 18 k-points, bands at 4 k-points): 16 s on 16 vCPUs (AMD EPYC).", "Our DFT code, r²SCAN DFPT Γ-point phonons, permittivity and Born charges with their ground state (48 atoms, 16 k-points, further k-points of its own for the field's response): 5.2 min on 16 vCPUs (AMD EPYC).", "pydefect, finite-size charge corrections, 50 runs: 2 to 4 s each on 4 vCPUs (AMD EPYC), summing to 2.1 min.", "Its runs, timed or not, include those on the perfect crystal, and any on an element, but not those behind its hull of competing phases."]}}